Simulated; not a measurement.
{"formula": "Cs3Cd2InBr8", "space_group": "P-3m1", "property": "refractive index and optical absorption", "method": {"name": "r²SCAN+rVV10 by independent particles, moved to HSE06's gap, without excitons, local fields, phonons or spin–orbit coupling", "program": "dft", "known_error": "In our tests on 54 crystals with direct gaps over 1.2 eV, it missed the refractive index measured below the gap by 3% on average, while Abbe numbers were about a quarter too high, and absorption near the edge was often only half the measured."}, "notes": ["The onsets share the error of HSE06's gap. In our tests on 31 oxides and halides of Zn, Cd, Ga, In, Ge, Sn or Sb, HSE06's gap was nearly always narrower than the measured one, by 0.55 eV on average.", "The remaining notes are on the crystal's structure and ground state.", "The gap of a halide in r²SCAN+rVV10 is typically 25 to 35% too narrow, by our tests."], "values": {"refractive_index_at_long_wavelengths": 1.87, "electronic_permittivity": 3.49, "refractive_index_at_589_nm": 1.97, "refractive_index_at_589_nm_by_polarisation": {"across c": 1.94, "along c": 2.03}, "birefringence_at_long_wavelengths": 0.085, "birefringence_at_589_nm": 0.09, "abbe_number": 9.8, "onset_of_direct_absorption_at_1_per_μm_eV": 3.23, "onset_above_band_gap_eV": 0.5, "onset_of_direct_absorption_at_10_per_μm_eV": 3.25, "direct_absorption_at_589_nm_per_μm": 0, "efficiency_of_an_ideal_solar_cell_0.5_μm_thick_by_direct_absorption_percent": 2.2}, "structure": {"cell": {"a": 7.9, "c": 10.324}, "sites": [["Cs", "1a", 0, 0, 0], ["Cs", "2d", "1/3", "2/3", 0.4001], ["Cd", "2d", "1/3", "2/3", 0.8229], ["In", "1b", 0, 0, 0.5], ["Br", "2d", "1/3", "2/3", 0.0674], ["Br", "6i", 0.1655, 0.8345, 0.7007]], "relaxed_in": "r²SCAN+rVV10", "starting_structure": "a calculated one from the Alexandria database"}, "ground_state": {"method": "r²SCAN+rVV10", "program": "dft", "energy_above_hull_meV_per_atom": 79, "magnetic_order": "none"}, "notes_on_the_results": {"notes": ["Every transition is moved up by 0.48 eV, which makes the least direct gap 3.23 eV, as in HSE06. The band gap in HSE06 is 2.73 eV, and without phonons nothing is absorbed between the two.", "The transition across r²SCAN+rVV10's least direct gap, at M, is allowed: its Kane energy 2|p|²/m is 1.99 eV, as a mean over polarisations (2.6 across c and 0.71 along c).", "Up to 10 eV, the mean ε₂, smoothed by 0.1 eV, has peaks of 3.2 at 3.6 eV, 2.4 at 5.5 eV, 3.6 at 8.4 eV and 3.4 at 9.1 eV.", "Sunlight (AM1.5G) offers 3.7 mA/cm² above the band gap of 2.73 eV, of which a film 500 nm thick on a mirror, with no reflection at its front, absorbs 1.0 by direct transitions. With only the radiative loss of a perfect absorber with that gap, a film's efficiency would be 2.2%. With so indirect a gap a real film also absorbs with a phonon's help, as silicon does, and could be far more efficient."]}, "run_times": {"this_property": ["HSE06 single point with band energies (14 atoms, 18 k-points, bands at 2 k-points): 35 s on 16 vCPUs (Intel Xeon).", "r²SCAN+rVV10 single point with independent-particle optics (14 atoms, 36 k-points, 161 bands, k·p interpolation between the k-points): 76 s on 4 vCPUs (Intel Xeon).", "r²SCAN+rVV10 single point with independent-particle optics (14 atoms, 36 k-points, 1 k-point for the optics, 37 empty bands): 55 s on 4 vCPUs (Intel Xeon).", "Together these used 18 vCPU-minutes."]}}